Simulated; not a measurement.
{"formula": "K2NpGeSe4", "space_group": "P2/m", "property": "refractive index and optical absorption", "method": {"name": "r²SCAN+rVV10 by independent particles, moved to HSE06's gap, without excitons, local fields, phonons or spin–orbit coupling", "program": "dft", "known_error": "We have no test on magnets, and in our tests on 54 other crystals with direct gaps over 1.2 eV, it missed the refractive index measured below the gap by 3% on average."}, "notes": ["In a magnet one shift for all transitions is crude, and those within an ion's own shell, which colour many such crystals, are missing. With Np, spin–orbit coupling could lower the edge by anything from almost nothing to about 1.2 eV, and no value from this spectrum is corrected for that. If p, d or f levels of Np form a band edge, spin–orbit coupling mixes them, which can brighten a weak or forbidden transition, though not one that parity forbids, and can shrink the spread between polarisations. r²SCAN+rVV10 misplaces the f levels of Np, so the transitions from or to them are unreliable.", "Spin–orbit coupling, which is left out, splits a partly filled f shell, and may change the gap and this spectrum markedly.", "The onsets share the error of HSE06's gap. We have no test on such magnets, and in our tests on four magnetic dioxides of actinides HSE06 missed the measured gap by 0.3 eV on average.", "The remaining notes are on the crystal's structure and ground state.", "A partly filled 5f shell has several states in r²SCAN, and a calculation can end in one that is up to 0.1 eV per atom above the lowest, with another gap and another ranking of the magnetic orders.", "The ground state's moments on neptunium are the spins alone, without the orbital moments that spin–orbit coupling brings. The real moments on neptunium, and their order, may be quite different, or they may vanish.", "r²SCAN puts the filled 5f levels of neptunium too high and the empty ones too low, so the real gap may be much wider than r²SCAN's.", "r²SCAN+rVV10 can choose the wrong magnetic order, or give one to a crystal that really has none."], "caution": "Some of these results are doubtful; see the notes after them.", "structure": {"cell": {"a": 7.254, "b": 4.192, "c": 7.805, "beta": 107.49}, "sites": [["K", "1a", 0, 0, 0], ["K", "1e", 0.5, 0.5, 0], ["Np", "1f", 0, 0.5, 0.5], ["Ge", "1g", 0.5, 0, 0.5], ["Se", "2m", 0.2346, 0, 0.7043], ["Se", "2n", 0.2604, 0.5, 0.3001]], "relaxed_in": "r²SCAN+rVV10", "starting_structure": "a calculated one from the Alexandria database"}, "values": {"refractive_index_at_long_wavelengths": 2.65, "electronic_permittivity": 7.01, "refractive_index_at_589_nm": 2.97, "refractive_index_at_589_nm_by_polarisation": {"nearly perpendicular to the ab plane": 2.55, "along b": 2.92, "at 5° from a": 3.38}, "birefringence_at_long_wavelengths": 0.419, "birefringence_at_589_nm": 0.826, "abbe_number": null, "onset_of_direct_absorption_at_1_per_μm_eV": 1.46, "onset_above_band_gap_eV": 0.02, "onset_of_direct_absorption_at_10_per_μm_eV": 3.07, "direct_absorption_at_589_nm_per_μm": 3.8, "efficiency_of_an_ideal_solar_cell_0.5_μm_thick_by_direct_absorption_percent": 31.2}, "ground_state": {"method": "r²SCAN+rVV10", "program": "dft", "energy_above_hull_meV_per_atom": 56, "magnetic_order": "antiferromagnetic"}, "notes_on_the_results": {"notes": ["Every transition is moved up by 0.57 eV, which makes the least direct gap 1.44 eV, as in HSE06. That is also its band gap.", "The transition across r²SCAN+rVV10's least direct gap is forbidden or nearly so: its Kane energy 2|p|²/m is under 0.01 eV. The first transition at that point whose mean Kane energy is 1 eV or more lies 2.07 eV higher.", "Some polarisation reaches 1 per μm at 1.46 eV, and at 2.50 eV all of them do, a spread of 1.05 eV. The first polarisation lies along b and the last perpendicular to the ab plane, 90° apart.", "Up to 8 eV, the mean ε₂, smoothed by 0.1 eV, has peaks of 1.3 at 1.6 eV, 1.4 at 2.2 eV, 11 at 3.9 eV and 9.9 at 4.8 eV.", "Light of 589 nm lies above the direct gap, so the index there is the real part of a complex one, which we haven't tested and which can change fast with the wavelength. The mean index rises by 0.1679 from 656 to 486 nm, for an Abbe number of 11.8, which doesn't count, since the crystal absorbs at or near those wavelengths.", "Sunlight (AM1.5G) offers 31.1 mA/cm² above the band gap of 1.44 eV, of which a film 500 nm thick on a mirror, with no reflection at its front, absorbs 29.6. With only the radiative loss of a perfect absorber with that gap, a film's efficiency would be 31.2%."]}, "run_times": {"this_property": ["HSE06 single point with band energies, 2 runs (16 atoms, 18 k-points, bands at 10 k-points, spin-polarised): 21 to 26 min each on 16 vCPUs (Intel Xeon).", "PBEsol+U single point, with its SCF unconverged (16 atoms, 6 k-points, spin-polarised): 89 s on 4 vCPUs (Intel Xeon).", "PBEsol+U single point, 2 runs (16 atoms, 6 k-points, spin-polarised): 16 s to 3.9 min each on 4 vCPUs (Intel Xeon).", "PBEsol+U search for the lowest filling of the orbitals (16 atoms, 6 k-points, spin-polarised, light settings): 43 s on 4 vCPUs (Intel Xeon).", "r²SCAN+rVV10 single point with independent-particle optics, 2 runs (16 atoms, 84 k-points, spin-polarised): 3.4 min (1 k-point for the optics, 49 empty bands) and 34 min (105 empty bands, k·p interpolation between the k-points) on 16 vCPUs (Intel Xeon).", "Together these used 23 vCPU-hours."]}}